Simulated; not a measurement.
{"formula": "CeRuIn2", "space_group": "Cmcm", "property": "orbital make-up of the electronic states", "method": {"name": "r²SCAN, with Löwdin's projections of the states", "program": "our DFT code", "known_error": "In our tests on 61 crystals, our DFT code and VASP agreed within 0.05 eV on a centre and 1 point on a share nine times in ten, but another choice of orbitals often changes a share by 10 to 60% of itself, and typically moves a centre by 0.1 eV, or by 0.3 for an early metal's d and 0.7 for a metal's p."}, "notes": ["Our DFT code projects the states on free atoms' orbitals, made orthogonal by Löwdin's method, and our own script averages over energy, so counts and shares are approximate.", "A shell's centre is the mean energy of the middle 80% of its filled states, over all its element's atoms, and its marks are the means around their 10% and 90% points. Its count includes its share of the bonds, so a formally empty shell has one too.", "Energies are from the Fermi level, and states are counted down to −12 eV, or −17 for Ce 5d, In 5s and In 5p. A shell may have gaps between its marks, so its centre is a mean and needn't be a level. Weight in a distant band can pull a mark far out, and the centre too.", "Densities of states are of both spins, and are converged to about 5%, except beside narrow peaks and in dips. Those at the Fermi level are averaged over about 0.1 eV, so beside a steep edge they take in its tail.", "The rest of the states lies in shells that aren't named, such as most elements' outer s, or in no orbital, as between the atoms. Most metals' empty p shells aren't projected on, so their neighbours' counts and shares take in part of that weight.", "The d shell of Ce is wide enough to take in part of the neighbours' states, so its weight in the filled states and at the Fermi level can be too high.", "These states are calculated without spin–orbit coupling, which would split Ce 4f and In 5p.", "The remaining notes are on the crystal's structure and ground state.", "r²SCAN leaves the 4f electron of trivalent Ce at the Fermi level, which can make an insulator a metal. A partly filled 4f shell has several states in r²SCAN, and a calculation can end in one that is up to 0.1 eV per atom above the lowest."], "structure": {"cell": {"a": 4.779, "b": 9.811, "c": 7.664}, "sites": [["Ce", "4c", 0, 0.0564, 0.25], ["Ru", "4c", 0, 0.8326, 0.25], ["In", "8f", 0, 0.3508, 0.0447]], "relaxed_in": "r²SCAN", "starting_structure": "a calculated one from the Alexandria database"}, "values": {"filled_shells": {"Ce 5d": {"electrons_per_atom": 2.4, "centre_eV": -3.05, "lower_mark_eV": -6.3, "upper_mark_eV": -0.8}, "Ce 4f": {"electrons_per_atom": 1.2, "centre_eV": -1.65, "lower_mark_eV": -3.4, "upper_mark_eV": -0.2}, "Ru 4d": {"electrons_per_atom": 7.3, "centre_eV": -2.77, "lower_mark_eV": -4.1, "upper_mark_eV": -1.3}, "In 5s": {"electrons_per_atom": 1.0, "centre_eV": -6.37, "lower_mark_eV": -8.1, "upper_mark_eV": -3.0}, "In 5p": {"electrons_per_atom": 2.0, "centre_eV": -2.99, "lower_mark_eV": -6.5, "upper_mark_eV": -0.9}}, "states_at_the_fermi_level_per_eV_per_atom": 0.54, "mean_states_per_eV_per_atom_in_ranges_from_the_fermi_level": {"−1.5 to 0 eV": 0.55, "−0.3 to 0 eV": 0.38, "0 to 0.3 eV": 1.78, "0 to 1.5 eV": 2.58}, "shares_at_the_fermi_level_percent": {"Ce 4f": 51, "Ce 5d": 17, "In 5p": 16, "Ru 4d": 9, "In 5s": 4, "the rest": 4}, "states_at_the_fermi_level_per_eV_per_atom_of_its_element": {"Ce 5d": 0.36, "Ce 4f": 1.09, "Ru 4d": 0.18, "In 5s": 0.048, "In 5p": 0.17}}, "ground_state": {"method": "r²SCAN", "program": "our DFT code", "energy_above_hull_meV_per_atom": 0, "magnetic_order": "none"}, "notes_on_the_results": {"notes": ["Within 1.5 eV of the Fermi level the density of states, per eV and atom and averaged over about 0.1 eV, is highest (5.40) at +0.35 eV. It stays above half of that from +0.23 to +0.88 eV. Within 1.5 eV of the Fermi level it is lowest (0.33) at −0.25 eV."]}, "run_times": {"this_property": ["Our DFT code, r²SCAN single point with density of states (8 atoms, 320 k-points, 2,025-point k-mesh for the density of states): 51 s on 16 vCPUs (Intel Xeon)."]}}